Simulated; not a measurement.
{"formula": "RaPbSi2O6", "space_group": "Cmcm", "property": "relaxed structure and formation energy", "method": {"name": "r²SCAN", "program": "dft", "known_error": "On oxides and halides in our tests, it missed measured formation enthalpies by 0.07 eV per atom and volumes by 1% on average."}, "notes": ["A learned potential took the relaxation's first steps, and DFT finished it. No distortion of lower symmetry was looked for, except any that an order of spins or orbitals brings, so the crystal may be unstable against one.", "The values with spin–orbit coupling rest on a further run, with no atom moved. All the others leave it out. In our tests on four compounds of Pb, formation energies lay 0.12 eV per atom below measured enthalpies on average without the coupling, and 0.03 below with it.", "The hull is built from a list of measured and predicted phases of these elements, in the same method. Most of those were relaxed by a learned potential and then loosely by DFT, which in a few left the potential's cell as it was.", "Without spin–orbit coupling, which lowers free atoms of Tl, Pb, Bi and Po, the cohesive energy is too high.", "A label such as O1 counts that element's sites, in the structure's order.", "The formation energy is relative to bcc Ra, fcc Pb, diamond Si and O₂ molecules.", "Our list of phases has no other structure of this formula, so none was compared.", "Nearly all the compounds of Ra from which the hull is built are copies of like elements' compounds, so a missing competing phase is likelier than usual.", "Radium has no stable isotope, so this crystal is radioactive.", "The gap in r²SCAN is typically 20 to 30% too narrow, by our tests.", "With spin–orbit coupling a gap in r²SCAN is usually too narrow, so it needn't be nearer the real one than the gap without."], "values": {"formation_energy_eV_per_atom": -2.798, "energy_above_hull_meV_per_atom": 0, "cohesive_energy_eV_per_atom": 5.86, "band_gap_eV": 4.33, "gap_is_direct": false, "least_direct_gap_eV": 4.51, "density_g_per_cm3": 6.0, "volume_Å3_per_atom": 16.19, "magnetic_order": "none", "formation_energy_with_spin_orbit_eV_per_atom": -2.768, "band_gap_with_spin_orbit_eV": 4.13, "least_direct_gap_with_spin_orbit_eV": 4.32, "dimensions_of_bonding": 3, "is_polar": false, "nearest_neighbours_Å": {"Si–O": 1.61, "Pb–O": 2.34, "Ra–O": 2.89}, "neighbours": {"Ra": "10 O (4 at 2.89, 4 at 2.94 and 2 at 3.18 Å)", "Pb": "4 O at 2.34 Å [PbO₄, all to one side, with angles of 76, 78 and 123°]", "Si": "4 O (2 at 1.61, 1 at 1.63 and 1 at 1.65 Å) [SiO₄ tetrahedron, angles 107 to 113°]", "O1": "2 Si at 1.63 Å (180° apart)", "O2": "2 Si at 1.65 Å (159° apart) and 2 Ra at 3.18 Å", "O3": "1 Si at 1.61 Å, 1 Pb at 2.34 Å (Si–O–Pb 123°) and 2 Ra at 2.89 and 2.94 Å"}, "shortest_distances_of_other_pairs_Å": {"Si–Si": 3.24, "Pb–Si": 3.49, "Ra–Si": 3.51}, "lowest_mixture_of_other_formulas": [{"formula": "Ra2Si3O8", "space_group": "P2_1/c", "share_of_atoms": 0.65, "formation_energy_eV_per_atom": -3.159, "structure_is_by_analogy": true}, {"formula": "Pb2SiO4", "space_group": "C2/c", "share_of_atoms": 0.35, "formation_energy_eV_per_atom": -2.053, "structure_is_from": "the Materials Project"}], "energy_above_that_mixture_meV_per_atom": -26}, "structure": {"cell": {"a": 5.562, "b": 15.816, "c": 7.363}, "sites": [["Ra", "4c", 0, 0.2813, 0.25], ["Pb", "4c", 0, 0.5735, 0.25], ["Si", "8f", 0, 0.102, 0.5301], ["O", "4a", 0, 0, 0], ["O", "4c", 0, 0.8791, 0.25], ["O", "16h", 0.241, 0.1443, 0.05]], "relaxed_in": "r²SCAN", "before_relaxation": {"source": "a guess, made by putting other elements into another crystal's structure, with its cell estimated from like compounds, by learned potentials and a fit to DFT's volumes", "space_group": "Cmcm", "cell": {"a": 5.618, "b": 15.864, "c": 7.399}, "sites": [["Ra", "4c", 0, 0.28, 0.25], ["Pb", "4c", 0, 0.5731, 0.25], ["Si", "8f", 0, 0.1017, 0.5307], ["O", "4a", 0, 0, 0], ["O", "4c", 0, 0.8794, 0.25], ["O", "16h", 0.2394, 0.1439, 0.0494]]}}, "notes_on_the_results": {"notes": ["Through its 10 O, Ra shares edges with 4 Ra, 4 Pb and 6 Si, and corners with 2 Ra. Through its 4 O, Pb shares edges with 4 Ra, and corners with 4 Si. Through its 4 O, Si shares edges with 3 Ra, and corners with 2 Pb and 2 Si (Si–O–Si 159 to 180°).", "The relaxed crystal is itself among the listed phases, one built by analogy with a form of BaPbSi₂O₆.", "No moments survive from a start with parallel spins.", "The band gap is indirect, from the zone-boundary point k = (0.5, 0.5, 0) to a point near k = (0, 1, 0.24). The least direct gap lies at a point near k = (0, 1, 0.33). Here k is in the reciprocal axes of the conventional cell."]}, "run_times": {"relaxation_and_ground_state": ["The learned potential PET-MAD, first guess at the structure, which DFT may not use (20 atoms): 10 s on 4 vCPUs (AMD EPYC).", "r²SCAN single point, 3 runs (20 atoms): from 19 s (24 k-points) to 68 s (36 k-points, spin-polarised) on 4 vCPUs (Intel Xeon), summing to 2.2 min.", "r²SCAN relaxation (20 atoms, 36 k-points, 7 steps): 41 s on 16 vCPUs (Intel Xeon).", "r²SCAN single point with band energies, 2 runs (20 atoms, 36 k-points): 14 s (bands at 34 k-points) and 24 s (bands at 49 k-points) on 16 vCPUs (Intel Xeon).", "r²SCAN+SOC single point with band energies, 2 runs (20 atoms, 24 k-points): 56 s (bands at 11 k-points) and 18 min (with a search for the band edges over many further k-points) on 16 vCPUs (Intel Xeon).", "Together these used 5.6 vCPU-hours."]}}